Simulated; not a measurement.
{"series": "The ions of RuOFₙ, in the gas", "what_changes": "the number of F ligands, n", "about": "These values are gathered from the members' own records, and the series may have further members that aren't given here. A pair of members is compared in the methods that have both. The methods disagree on it if two put it in opposite orders, each by more than any stated margin, and it's otherwise too close to tell if one is within that margin. Signs are counted likewise. A percentage is null where the mean size is within the margin. Agreement between methods doesn't show that they're right.", "quantities": [{"quantity": "the vertical ionisation energy, in eV", "methods_and_checks": ["Single points in PySCF, in a triple-zeta basis with diffuse functions (quadruple zeta for CCSD(T)), on ωB97X-D3(BJ) structures, with a shared spin–orbit shift and, unless the value is vertical, zero-point energy. A member may never have been made. The check that follows covers only the members that are marked as within it. On 24 measured vertical ionisation energies of transition metals' compounds (d⁰ and d¹⁰ halides and oxides, metallocenes and two carbonyls), ωB97M-V is off by a mean of 0.22 eV (2.3%), which passes the limit of 5% that was set beforehand, as do its trends."], "members": [{"member": "RuO", "note": "It's within the check.", "ωB97M-V": 8.41, "PBE0-D3(BJ)": 8.65, "r²SCAN-D4": 8.79, "B2GP-PLYP-D3(BJ)": 8.48, "CCSD(T)": 8.56}, {"member": "RuOF", "note": "The methods disagree on the spin of RuOF: the quartet is lower in r²SCAN-D4, by up to 0.03 eV. The relaxed RuOF is taken as the doublet in every method. In the reference determinant of B2GP-PLYP-D3(BJ), RuOF is a mixture of spins (⟨S²⟩ is 0.97, against 0.75 for a pure doublet), which makes B2GP-PLYP-D3(BJ) less sure.", "ωB97M-V": 9.25, "PBE0-D3(BJ)": 9.29, "r²SCAN-D4": 9.25, "B2GP-PLYP-D3(BJ)": 8.88, "CCSD(T)": 9.12}, {"member": "RuOF2", "note": "In the reference determinant of B2GP-PLYP-D3(BJ), RuOF2⁺ at the neutral's structure is a mixture of spins (⟨S²⟩ is 1.04, against 0.75 for a pure doublet), which makes B2GP-PLYP-D3(BJ) less sure.", "ωB97M-V": 10.87, "PBE0-D3(BJ)": 10.66, "r²SCAN-D4": 10.31, "B2GP-PLYP-D3(BJ)": 11.14, "CCSD(T)": 10.75}, {"member": "RuOF3", "note": "CCSD(T) is unsure, since its triples move it by 0.61 eV for this value.", "ωB97M-V": 11.5, "PBE0-D3(BJ)": 11.2, "r²SCAN-D4": 10.65, "B2GP-PLYP-D3(BJ)": 11.06, "CCSD(T)": 11.17}, {"member": "RuOF4", "note": "ωB97M-V is 0.36 eV from CCSD(T) for this value, so the main value is unsure. CCSD(T) is unsure, since its triples move it by 0.79 eV for this value. Its own record has more doubts.", "ωB97M-V": 12.41, "PBE0-D3(BJ)": 12.03, "r²SCAN-D4": 11.37, "B2GP-PLYP-D3(BJ)": 12.18, "CCSD(T)": 12.04}], "agreement": {"margin": 0.05, "all methods": {"on_each_member's_sign": {"agree": 5, "disagree": 0}, "on_each_pair's_order": {"agree": 9, "disagree": 1}}, "PBE0-D3(BJ) against ωB97M-V": {"on_each_member's_sign": {"agree": 5, "disagree": 0}, "on_each_pair's_order": {"agree": 10, "disagree": 0}, "mean_difference": -0.122, "mean_absolute_difference_as_percent_of_the_mean_size": 2.2, "mean_absolute_difference_in_changes_between_members_as_percent_of_their_mean_size": 15.4}, "r²SCAN-D4 against ωB97M-V": {"on_each_member's_sign": {"agree": 5, "disagree": 0}, "on_each_pair's_order": {"agree": 10, "disagree": 0}, "mean_difference": -0.414, "mean_absolute_difference_as_percent_of_the_mean_size": 5.4, "mean_absolute_difference_in_changes_between_members_as_percent_of_their_mean_size": 36.0}, "B2GP-PLYP-D3(BJ) against ωB97M-V": {"on_each_member's_sign": {"agree": 5, "disagree": 0}, "on_each_pair's_order": {"agree": 9, "disagree": 1}, "mean_difference": -0.14, "mean_absolute_difference_as_percent_of_the_mean_size": 2.6, "mean_absolute_difference_in_changes_between_members_as_percent_of_their_mean_size": 18.1}, "CCSD(T) against ωB97M-V": {"on_each_member's_sign": {"agree": 5, "disagree": 0}, "on_each_pair's_order": {"agree": 10, "disagree": 0}, "mean_difference": -0.16, "mean_absolute_difference_as_percent_of_the_mean_size": 2.1, "mean_absolute_difference_in_changes_between_members_as_percent_of_their_mean_size": 12.2}}}, {"quantity": "the adiabatic ionisation energy, in eV", "methods_and_checks": ["Single points in PySCF, in a triple-zeta basis with diffuse functions (quadruple zeta for CCSD(T)), on ωB97X-D3(BJ) structures, with a shared spin–orbit shift and, unless the value is vertical, zero-point energy. A member may never have been made. Each ion has the lowest form that any start reached. Other isomers weren't searched for, and may lie lower. The check that follows covers only the members that are marked as within it. On 23 measured adiabatic ionisation energies of transition metals' compounds (small oxides, carbonyls, Cp compounds and three monofluorides), ωB97M-V is off by a mean of 0.22 eV (2.9%), which passes the limit of 5% that was set beforehand, as do its trends."], "members": [{"member": "RuO", "note": "The methods disagree on the spin of RuO⁺: the quartet is lower in PBE0-D3(BJ) and r²SCAN-D4, by up to 0.39 eV. The relaxed RuO⁺ is taken as the doublet in every method. In PBE0-D3(BJ) and r²SCAN-D4 the adiabatic ionisation energy is above the vertical one, by up to 0.38 eV in electronic energy, which a method's own lowest structures and states couldn't give. These are single points on ωB97X-D3(BJ)'s, so at least one of the two values is poor there. Its own record has more doubts.", "ωB97M-V": 8.33, "PBE0-D3(BJ)": 8.81, "r²SCAN-D4": 9.14, "B2GP-PLYP-D3(BJ)": 8.44, "CCSD(T)": 8.53}, {"member": "RuOF", "note": "The methods disagree on the spin of RuOF: the quartet is lower in r²SCAN-D4, by up to 0.03 eV. The relaxed RuOF is taken as the doublet in every method. In the reference determinant of B2GP-PLYP-D3(BJ), RuOF is a mixture of spins (⟨S²⟩ is 0.97, against 0.75 for a pure doublet), which makes B2GP-PLYP-D3(BJ) less sure.", "ωB97M-V": 9.12, "PBE0-D3(BJ)": 9.16, "r²SCAN-D4": 9.21, "B2GP-PLYP-D3(BJ)": 8.93, "CCSD(T)": 9.13}, {"member": "RuOF2", "note": "The methods disagree on the spin of RuOF2⁺: the doublet is lower in ωB97M-V, by up to 0.04 eV. The relaxed RuOF2⁺ is taken as the quartet in every method.", "ωB97M-V": 10.87, "PBE0-D3(BJ)": 10.5, "r²SCAN-D4": 10.18, "B2GP-PLYP-D3(BJ)": 10.85, "CCSD(T)": 10.79}, {"member": "RuOF3", "ωB97M-V": 11.15, "PBE0-D3(BJ)": 10.86, "r²SCAN-D4": 10.45, "B2GP-PLYP-D3(BJ)": 10.79, "CCSD(T)": 10.94}, {"member": "RuOF4", "note": "CCSD(T) is unsure, since its triples move it by 0.64 eV for this value. In the reference determinant of B2GP-PLYP-D3(BJ), RuOF4⁺ is a mixture of spins (⟨S²⟩ is 1.05, against 0.75 for a pure doublet), which makes B2GP-PLYP-D3(BJ) less sure.", "ωB97M-V": 12.21, "PBE0-D3(BJ)": 11.84, "r²SCAN-D4": 11.29, "B2GP-PLYP-D3(BJ)": 12.1, "CCSD(T)": 11.93}], "agreement": {"margin": 0.05, "all methods": {"on_each_member's_sign": {"agree": 5, "disagree": 0}, "on_each_pair's_order": {"agree": 9, "disagree": 1}}, "PBE0-D3(BJ) against ωB97M-V": {"on_each_member's_sign": {"agree": 5, "disagree": 0}, "on_each_pair's_order": {"agree": 10, "disagree": 0}, "mean_difference": -0.102, "mean_absolute_difference_as_percent_of_the_mean_size": 3.0, "mean_absolute_difference_in_changes_between_members_as_percent_of_their_mean_size": 21.6}, "r²SCAN-D4 against ωB97M-V": {"on_each_member's_sign": {"agree": 5, "disagree": 0}, "on_each_pair's_order": {"agree": 10, "disagree": 0}, "mean_difference": -0.282, "mean_absolute_difference_as_percent_of_the_mean_size": 6.2, "mean_absolute_difference_in_changes_between_members_as_percent_of_their_mean_size": 43.4}, "B2GP-PLYP-D3(BJ) against ωB97M-V": {"on_each_member's_sign": {"agree": 5, "disagree": 0}, "on_each_pair's_order": {"agree": 9, "disagree": 1}, "mean_difference": -0.114, "mean_absolute_difference_as_percent_of_the_mean_size": 1.5, "mean_absolute_difference_in_changes_between_members_as_percent_of_their_mean_size": 11.3}, "CCSD(T) against ωB97M-V": {"on_each_member's_sign": {"agree": 5, "disagree": 0}, "on_each_pair's_order": {"agree": 10, "disagree": 0}, "mean_difference": -0.072, "mean_absolute_difference_as_percent_of_the_mean_size": 1.5, "mean_absolute_difference_in_changes_between_members_as_percent_of_their_mean_size": 12.1}}}, {"quantity": "the adiabatic electron affinity, in eV", "methods_and_checks": ["Single points in PySCF, in a triple-zeta basis with diffuse functions (quadruple zeta for CCSD(T)), on ωB97X-D3(BJ) structures, with a shared spin–orbit shift and, unless the value is vertical, zero-point energy. A member may never have been made. Each ion has the lowest form that any start reached. Other isomers weren't searched for, and may lie lower. The check that follows covers only the members that are marked as within it. On 36 measured adiabatic electron affinities of transition metals' compounds (mostly oxides and carbonyls, with only two halides), ωB97M-V is off by a mean of 0.20 eV (9.8%), which passes the limit of 12% that was set beforehand, as do its trends."], "members": [{"member": "RuO", "note": "In the reference determinant of B2GP-PLYP-D3(BJ), RuO⁻ is a mixture of spins (⟨S²⟩ is 4.10, against 3.75 for a pure quartet), which makes B2GP-PLYP-D3(BJ) less sure.", "ωB97M-V": 1.32, "PBE0-D3(BJ)": 1.18, "r²SCAN-D4": 1.26, "B2GP-PLYP-D3(BJ)": 1.18, "CCSD(T)": 1.45}, {"member": "RuOF", "note": "The methods disagree on the spin of RuOF⁻: in CCSD(T) the singlet, at the neutral's structure, is 0.15 eV below the relaxed quintet that is given, in electronic energy. The methods disagree on the spin of RuOF: the quartet is lower in r²SCAN-D4, by up to 0.03 eV. The relaxed RuOF is taken as the doublet in every method. The methods disagree on the spin of RuOF⁻: the singlet is lower in ωB97M-V, by up to 0.02 eV. The relaxed RuOF⁻ is taken as the quintet in every method. Its own record has more doubts.", "ωB97M-V": 1.93, "PBE0-D3(BJ)": 2.14, "r²SCAN-D4": 2.15, "B2GP-PLYP-D3(BJ)": 1.88, "CCSD(T)": 1.89}, {"member": "RuOF2", "note": "In the reference determinant of B2GP-PLYP-D3(BJ), RuOF2⁻ is a mixture of spins (⟨S²⟩ is 0.98, against 0.75 for a pure doublet), which makes B2GP-PLYP-D3(BJ) less sure.", "ωB97M-V": 2.64, "PBE0-D3(BJ)": 2.57, "r²SCAN-D4": 2.44, "B2GP-PLYP-D3(BJ)": 2.37, "CCSD(T)": 2.52}, {"member": "RuOF3", "note": "The methods disagree on the spin of RuOF3⁻: the triplet is lower in r²SCAN-D4, by up to 0.15 eV. The relaxed RuOF3⁻ is taken as the singlet in every method. The methods disagree on the spin of RuOF3⁻: the quintet is lower in r²SCAN-D4, by up to 0.05 eV. The relaxed RuOF3⁻ is taken as the singlet in every method.", "ωB97M-V": 3.7, "PBE0-D3(BJ)": 3.36, "r²SCAN-D4": 3.0, "B2GP-PLYP-D3(BJ)": 3.39, "CCSD(T)": 3.57}, {"member": "RuOF4", "note": "The methods disagree on the spin of RuOF4⁻: the quartet is lower in PBE0-D3(BJ) and r²SCAN-D4, by up to 0.13 eV. The relaxed RuOF4⁻ is taken as the doublet in every method.", "ωB97M-V": 4.51, "PBE0-D3(BJ)": 4.29, "r²SCAN-D4": 3.94, "B2GP-PLYP-D3(BJ)": 4.16, "CCSD(T)": 4.35}], "agreement": {"margin": 0.05, "all methods": {"on_each_member's_sign": {"agree": 5, "disagree": 0}, "on_each_pair's_order": {"agree": 10, "disagree": 0}}, "PBE0-D3(BJ) against ωB97M-V": {"on_each_member's_sign": {"agree": 5, "disagree": 0}, "on_each_pair's_order": {"agree": 10, "disagree": 0}, "mean_difference": -0.112, "mean_absolute_difference_as_percent_of_the_mean_size": 7.0, "mean_absolute_difference_in_changes_between_members_as_percent_of_their_mean_size": 15.3}, "r²SCAN-D4 against ωB97M-V": {"on_each_member's_sign": {"agree": 5, "disagree": 0}, "on_each_pair's_order": {"agree": 10, "disagree": 0}, "mean_difference": -0.262, "mean_absolute_difference_as_percent_of_the_mean_size": 12.4, "mean_absolute_difference_in_changes_between_members_as_percent_of_their_mean_size": 28.8}, "B2GP-PLYP-D3(BJ) against ωB97M-V": {"on_each_member's_sign": {"agree": 5, "disagree": 0}, "on_each_pair's_order": {"agree": 10, "disagree": 0}, "mean_difference": -0.224, "mean_absolute_difference_as_percent_of_the_mean_size": 7.9, "mean_absolute_difference_in_changes_between_members_as_percent_of_their_mean_size": 9.4}, "CCSD(T) against ωB97M-V": {"on_each_member's_sign": {"agree": 5, "disagree": 0}, "on_each_pair's_order": {"agree": 10, "disagree": 0}, "mean_difference": -0.064, "mean_absolute_difference_as_percent_of_the_mean_size": 4.1, "mean_absolute_difference_in_changes_between_members_as_percent_of_their_mean_size": 8.2}}}, {"quantity": "the peak of the total cross section for ionisation by electrons, in Å²", "methods_and_checks": ["The binary-encounter-Bethe (BEB) model, on PySCF's Hartree–Fock orbitals with its threshold moved to DFT's ionisation energy, or on G₀W₀'s levels from ωB97X-D3(BJ). Both have core potentials beyond Ne. On 1 measured peak cross section of a transition metal's compound, BEB on Hartree–Fock's levels is off by 0.30 Å² (2.0%), but that is too few to judge."], "members": [{"member": "RuO", "BEB on Hartree–Fock's levels": 6.89, "BEB on G₀W₀'s levels": 8.33}, {"member": "RuOF", "note": "Hartree–Fock settled in another electronic state than DFT's, so the sum on its levels is rougher than usual. The methods disagree on the spin of RuOF: the quartet is lower in r²SCAN-D4, by up to 0.03 eV. The relaxed RuOF is taken as the doublet in every method. Its own record has more doubts.", "BEB on Hartree–Fock's levels": 6.94, "BEB on G₀W₀'s levels": 8.32}, {"member": "RuOF2", "BEB on Hartree–Fock's levels": 7.09, "BEB on G₀W₀'s levels": 8.73}, {"member": "RuOF3", "BEB on Hartree–Fock's levels": 7.58, "BEB on G₀W₀'s levels": 9.56}, {"member": "RuOF4", "BEB on Hartree–Fock's levels": 8.31, "BEB on G₀W₀'s levels": 10.4}], "agreement": {"BEB on G₀W₀'s levels against BEB on Hartree–Fock's levels": {"on_each_member's_sign": {"agree": 5, "disagree": 0}, "on_each_pair's_order": {"agree": 9, "disagree": 1}, "mean_difference": 1.71, "mean_absolute_difference_as_percent_of_the_mean_size": 23.2, "mean_absolute_difference_in_changes_between_members_as_percent_of_their_mean_size": 56.3}}}, {"quantity": "the mean static electronic polarisability, in Å³", "methods_and_checks": ["ωB97M-V without its VV10 term, in PySCF, with all electrons in x2c-TZVPPall and diffuse functions. The polarisability is the electronic part alone, from the dipole in small static fields. The check that follows covers only the members that are marked as within it. On 16 measured polarisabilities (of hydrides, halides, three metallocenes and OsO4), ωB97M-V is off by a mean of 0.31 Å³ (3.6%), which passes the limit of 6% that was set beforehand, as do its trends."], "members": [{"member": "RuO", "ωB97M-V": 7.04}, {"member": "RuOF", "note": "The methods disagree on the spin of RuOF: the quartet is lower in r²SCAN-D4, by up to 0.03 eV. The relaxed RuOF is taken as the doublet in every method. In the reference determinant of B2GP-PLYP-D3(BJ), RuOF is a mixture of spins (⟨S²⟩ is 0.97, against 0.75 for a pure doublet), which makes B2GP-PLYP-D3(BJ) less sure.", "ωB97M-V": 5.83}, {"member": "RuOF2", "ωB97M-V": 5.57}, {"member": "RuOF3", "ωB97M-V": 6.15}, {"member": "RuOF4", "ωB97M-V": 6.73}]}]}